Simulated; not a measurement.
{"formula": "W2Co5Rh", "space_group": "Amm2", "property": "a calculation that gave no result", "of": {"calculation": "magnetocrystalline anisotropy", "settings": {"functional": "r2SCAN", "self-consistent": false}}, "method": {"name": "magnetocrystalline anisotropy, for the crystal as relaxed in r²SCAN", "program": "dft"}, "notes": ["The remaining notes are on the crystal's structure and ground state.", "r²SCAN puts the magnetic metals Cr, Fe and Co too low in energy beside many of their compounds, so one that has been made can seem unstable, most of all where that element is among its competing phases.", "r²SCAN can give a metal moments that are too large, or that the real one lacks, and can choose the wrong order."], "structure": {"cell": {"a": 4.174, "b": 5.22, "c": 8.832}, "sites": [["W", "2a", 0, 0, 0], ["W", "2b", 0.5, 0, 0.3287], ["Co", "2a", 0, 0, 0.4997], ["Co", "4d", 0, 0.2471, 0.2414], ["Co", "4e", 0.5, 0.2464, 0.5796], ["Rh", "2b", 0.5, 0, 0.8228]], "relaxed_in": "r²SCAN", "starting_structure": "a calculated one from the Open Quantum Materials Database"}, "ground_state": {"method": "r²SCAN", "program": "dft", "energy_above_hull_meV_per_atom": 96, "magnetic_order": "antiferromagnetic"}, "notes_on_the_results": {"notes": ["The anisotropy is not settled, since spin–orbit coupling cants the spins or mixes the levels too strongly for second variation to hold. Second variation gives K = 0.58 MJ/m³, which isn't given as a value. Spin–orbit coupling is added to the collinear state by second variation. In r²SCAN the spin moments within atomic spheres are W1 ±0.11, W2 ±0.07, Co1 ±1.16, Co2 ±1.19, Co3 ±1.24, Rh ±0.16 μB. The finest k-mesh has 5,832 points, with 112 empty bands and a smearing of 0.1 eV."]}, "run_times": {"this_calculation": ["r²SCAN single point with force-theorem magnetic anisotropy, 3 runs (16 atoms, 216 k-points, spin-polarised): from 1.8 min to 44 min (5,832-point k-mesh for the non-self-consistent bands) on 16 vCPUs (AMD EPYC), summing to 53 min.", "pymatgen, Ewald sums of magnetic dipoles: 1 s on 4 vCPUs (Intel Xeon).", "Together these used 14 vCPU-hours."]}}